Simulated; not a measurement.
{"formula": "Rb2ZrBi2", "space_group": "Ibam", "property": "Bader charges", "method": {"name": "r²SCAN+rVV10, with Bader's analysis of the density", "program": "our DFT code", "known_error": "In our tests on over 100 crystals, our DFT code's and VASP's mean charges of an element differed by 0.01 e in the median, and by about 0.3 e at most, in perchlorates, where our DFT code's match a calculation with all the electrons."}, "notes": ["A Bader charge is not an oxidation state: in a salt it's usually smaller, and in an alloy it also counts how the atoms share the space.", "Our own script averages the atoms' charges, and gives any maximum of the density on a bond between two like atoms of a non-metal or metalloid to those atoms.", "The values leave out spin–orbit coupling.", "The remaining notes are on the crystal's structure and ground state.", "The ground state's two gaps alone don't show whether spin–orbit coupling has inverted the bands.", "Without spin–orbit coupling, the gap in r²SCAN+rVV10 of a compound of Pb, Bi or Po can be far wider than the real one, as it is in PbTe and Bi₂Te₃."], "structure": {"cell": {"a": 7.999, "b": 15.132, "c": 7.361}, "sites": [["Rb", "8j", 0.1581, 0.3502, 0], ["Zr", "4a", 0, 0, 0.25], ["Bi", "8j", 0.1932, 0.1051, 0]], "relaxed_in": "r²SCAN+rVV10", "starting_structure": "a calculated one from the Alexandria database"}, "values": {"mean_charges_e": {"Rb": 0.75, "Zr": 1.43, "Bi": -1.47}, "mean_basin_volumes_Å3": {"Rb": 33.9, "Zr": 20.1, "Bi": 67.0}}, "ground_state": {"method": "r²SCAN+rVV10", "program": "our DFT code", "energy_above_hull_meV_per_atom": 15, "magnetic_order": "none"}, "run_times": {"this_property": ["Our DFT code, r²SCAN+rVV10 single point with Bader charges (10 atoms, 96 k-points): 57 s on 4 vCPUs (Intel Xeon)."]}}